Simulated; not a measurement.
{"formula": "Na3U2TiN6", "space_group": "C2/m", "property": "magnetic ground state among collinear orders", "method": {"name": "r²SCAN", "program": "dft", "known_error": "On compounds of Ce, Yb and the actinides in our tests, it told rightly whether a magnet has a net moment or is an antiferromagnet in 29 of 41, and gave moments to 30 of 43 that have no magnetic order. Its competing phases and elements may have used any of our builds. Put on one zero, their energies agreed within 0.13 meV per atom in nine of ten, but about one magnetic run in fifty ended in another state."}, "notes": ["The moments are spins alone, and a site's is that within a sphere whose radius is about 0.4 of its atom's shortest bond.", "A label such as N1 counts that element's sites, in the structure's order.", "The values with spin–orbit coupling rest on a further run, with no atom moved and the spins started along c. All the others leave it out.", "A partly filled 5f shell has several states in r²SCAN, and a calculation can end in one that is up to 0.1 eV per atom above the lowest, with another gap and another ranking of the magnetic orders. In our tests, r²SCAN's volumes for metals with moments on uranium ran from 4% too small to 7% too large. In our tests against measurement, r²SCAN bound U₂N₃ too strongly, by 0.12 to 0.15 eV per atom, though it had UN's formation energy right.", "The moments on uranium are the spins alone, without the orbital moment, which opposes the spin and is usually as large or larger. The real moments on uranium, and their order, may be quite different, and in many such metals they vanish.", "The ground state's two gaps alone don't show whether spin–orbit coupling has inverted the bands.", "r²SCAN can give a metal moments that are too large, or that the real one lacks, and can choose the wrong order."], "caution": "Some of these results are doubtful; see the notes after them.", "values": {"magnetic_order": "antiferromagnetic", "kind_of_order_is_decided_in_this_method": false, "net_moment_μB_per_formula_unit": 0.0, "site_moments_μB": {"U": [0.44, -0.44], "N1": [0.03, -0.03], "N2": [0.03, -0.03]}, "with_spin_orbit": {"sizes_of_spin_moments_μB": {"U": 0.37}}, "without_it_on_the_same_k_points": {"sizes_of_spin_moments_μB": {"U": 0.44}}, "list_of_orders": [{"order": "the ground state's order (spins opposed in none of the U–U pairs at 3.34 Å, all at 5.93 Å and none at 6.67 Å)", "energy_meV_per_magnetic_atom": -0.6}, {"order": "parallel spins", "energy_meV_per_magnetic_atom": 0}, {"order": "spins opposed in 1/3 of the U–U pairs at 3.34 Å, 3/4 at 5.93 Å and 2/3 at 6.67 Å", "energy_meV_per_magnetic_atom": 15.4}, {"order": "spins opposed in 1/3 of the U–U pairs at 3.34 Å, 3/4 at 5.93 Å and all at 6.67 Å", "energy_meV_per_magnetic_atom": 16.5}, {"order": "spins opposed in all of the U–U pairs at 3.34 Å, half at 5.93 Å and all at 6.67 Å", "energy_meV_per_magnetic_atom": 62}]}, "structure": {"cell": {"a": 5.774, "b": 10.011, "c": 5.929, "beta": 108.71}, "sites": [["Na", "2a", 0, 0, 0], ["Na", "4g", 0, 0.3412, 0], ["U", "4h", 0, 0.1668, 0.5], ["Ti", "2d", 0, 0.5, 0.5], ["N", "4i", 0.2361, 0, 0.6862], ["N", "8j", 0.2243, 0.3375, 0.6863]], "relaxed_in": "r²SCAN", "starting_structure": "a calculated one from the Alexandria database"}, "ground_state": {"method": "r²SCAN", "program": "dft", "energy_above_hull_meV_per_atom": 14}, "notes_on_the_results": {"notes": ["By their coarse meshes of k-points, the list's energies can be several meV off.", "The magnetic order is undecided, since the lowest states are too close to rank with confidence. One of them has a net moment of 1.0 μB per formula unit, and the values are for another. Spins are parallel out to 5.78 Å, and opposed in all of the U–U pairs at 5.93 Å and in none at 6.67 Å. The spins form alternating (001) layers, 5.6 Å apart.", "This is the lowest state found from 14 collinear starts. The list's distances and energies, per U, are from rougher runs with fewer k-points, on the structure relaxed from parallel spins. With the full k-points, and relaxed only where that promised a gain, this state lies 0.8 meV per U below parallel spins. Relaxing this order promised next to no gain, so its structure is the one to which the parallel start relaxed. The list leaves out further states, from +16.8 up.", "The ground state's Fermi level lies about 0.3 eV above a gap of about 1.0 eV, with 2 electrons between them for every 24 atoms. DFT can miss strong correlation in the 5f bands of uranium, so the real states at the Fermi level may be quite different."]}}